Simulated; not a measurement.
{"material": "amorphous Si₄₆Al₃₁Mg₂₃ oxide", "nominal_atomic_percent": {"Al": 11.85, "Mg": 8.8, "O": 61.76, "Si": 17.59}, "how_its_cells_were_made": "The learned potential PET-MAD-S 1.6 cooled 6 melts of about 102 atoms (starting temperature 3800 to 4300 K) at 83 to 95 K/ps, with its pressure corrected to DFT's, to 45% of their starting temperature, and then to 300 K in a few ps. VASP, in r²SCAN+rVV10 without spin, then relaxed each glass's atoms and volume at 0 K. Springs kept the hot anions from pairing. So fast a quench leaves more disorder than a real glass has, and the composition may really crystallise or unmix.", "cell": "Number 6 of 6. One cell's values scatter about the glass's.", "atoms_in_the_cell": {"Al": 12, "Mg": 9, "O": 63, "Si": 18}, "structure": {"method": "A learned potential's quench, last relaxed in r²SCAN+rVV10 by our DFT code.", "cubic_cell_side_angstrom": 10.913, "positions_angstrom": {"Al": [[3.07, 10.68, 9.06], [8.35, 2.79, 7.05], [3.05, 2.06, 7.44], [3.28, 5.15, 6.68], [7.73, 6.06, 7.04], [5.77, 3.64, 7.9], [4.28, 5.08, 3.59], [7.88, 7.14, 4.17], [6.77, 3.69, 10.61], [1.1, 10.22, 6.71], [4.57, 10.89, 3.27], [6.03, 0.72, 8.74]], "Mg": [[1.56, 3.71, 4.66], [9.04, 10.42, 7.21], [0.15, 7.71, 2.64], [7.32, 9.23, 10.25], [3.71, 1.46, 0.01], [6.34, 6.9, 1.24], [1.57, 7.92, 10.34], [9.99, 5.22, 5.81], [2.26, 8.98, 4.18]], "O": [[1.92, 0.78, 10.08], [3.94, 10.38, 10.71], [1.6, 2.75, 8.19], [10.03, 1.05, 10.38], [0.33, 9.67, 10.53], [9.46, 6.29, 7.47], [0.58, 5.14, 8.82], [10.07, 3.67, 7.17], [5.71, 4.31, 9.45], [6.06, 0.07, 4.13], [7.14, 6.19, 2.93], [7.31, 4.35, 7.25], [0.73, 0.62, 1.43], [2.07, 8.74, 6.21], [6.8, 7.45, 7.53], [4.61, 8.73, 6.74], [3.16, 6.62, 7.6], [8.55, 2.42, 5.33], [4.3, 1.3, 2.2], [0.41, 9.44, 3.58], [2.59, 4.48, 3.16], [9.5, 7.82, 3.88], [9.34, 6.02, 10.06], [8.18, 7.8, 0.64], [5.84, 2.5, 0.62], [5.24, 3.75, 3.03], [6.01, 9.83, 8.61], [4.29, 1.23, 8.92], [0.01, 7.42, 0.74], [4.43, 6.33, 2.26], [5.7, 8.47, 0.29], [4.07, 5.5, 5.2], [8.18, 3.69, 3.05], [4.07, 3.67, 7.34], [1.61, 1.95, 3.49], [7.09, 4.96, 0.85], [8.21, 5.98, 5.37], [8.93, 1.34, 8.01], [9.94, 1.86, 3.01], [3.44, 3.28, 0.99], [1.48, 4.7, 6.41], [0.83, 3.29, 1.49], [7.14, 9.89, 6.36], [8.67, 10.3, 4.25], [4.29, 9.46, 2.32], [9.42, 5.7, 1.8], [0.16, 7.71, 8.94], [2.18, 5.63, 0.94], [8.26, 2.99, 10.0], [2.77, 8.9, 8.79], [0.11, 10.33, 8.14], [6.76, 8.43, 4.3], [2.79, 2.26, 5.62], [2.57, 0.26, 7.41], [2.07, 7.38, 3.01], [3.11, 7.97, 0.62], [0.82, 0.47, 5.45], [10.26, 9.34, 6.05], [3.13, 10.79, 4.31], [7.36, 0.52, 9.98], [10.5, 4.02, 4.37], [8.87, 9.27, 9.0], [6.51, 2.02, 7.65]], "Si": [[0.53, 0.38, 10.76], [9.28, 2.98, 4.03], [4.86, 2.77, 1.85], [8.65, 1.49, 9.63], [0.47, 1.91, 2.34], [3.16, 8.2, 7.33], [7.98, 5.01, 2.2], [9.98, 9.32, 4.46], [2.96, 6.81, 1.8], [0.68, 3.93, 7.7], [2.2, 4.14, 1.61], [7.13, 9.95, 4.67], [10.45, 9.23, 9.14], [4.33, 9.15, 0.74], [9.44, 6.8, 0.57], [2.13, 1.06, 4.78], [6.13, 8.88, 7.29], [10.31, 6.23, 8.81]]}}, "density": {"method": "The volume that VASP's r²SCAN+rVV10 gave after the learned potential's quench.", "known_error": "It was 4% from the measured density (root mean square) in 45 oxide glasses and dense films.", "g_per_cm3": 2.63}, "thermal_conductivity": {"method": "Calculated by the harmonic theory of Allen and Feldman, in r²SCAN+rVV10 without spin, by our plane-wave PAW DFT code. That relaxed the cell's atoms again at its volume, to 0.003 eV/Å, and found its force constants by perturbation theory, at 500 eV and Γ. They were interpolated to 4×4×4 wavevectors, with the long-ranged forces of the Born charges. A mode's diffusivity sums its couplings to the others by the heat flux, and we gave that sum's delta function a Gaussian's standard deviation of 1.4 meV, which is four spacings of the lower half of the modes. The modes have Bose–Einstein statistics, and the structure is frozen at every temperature. Anharmonicity, the long free paths of sound waves, any electrons' heat and a film's interfaces are left out.", "known_error": "It usually reads low, and it failed its check on films. For about 55 bulk oxide glasses at room temperature, it gave a median 0.8 of the measured value, and 0.65 to 1.1 for eight in ten. About a quarter of those were measured as diffusivities, which we multiplied by our own heat capacities. For 19 oxide and nitride films the median was 0.8 too, but that range was 0.5 to 1.6, and it predicted the changes between one laboratory's films no better than assuming none. In–Zn and In–Ga–Zn oxides read 0.45 to 0.75, and no oxide of Hf or Zr could be checked. Other temperatures are nearly unchecked, and the cold values can be much lower still, as Si₃N₄'s was at 100 K.", "at_300_k_w_per_m_k": 1.02, "along_x_y_and_z_at_300_k_w_per_m_k": [1.03, 1.04, 0.975], "by_temperature_w_per_m_k": {"100 K": 0.457, "150 K": 0.672, "200 K": 0.825, "250 K": 0.935, "300 K": 1.02, "400 K": 1.12, "500 K": 1.18, "600 K": 1.22}}, "dielectric_response": {"method": "Perturbation theory in r²SCAN+rVV10 by our DFT code, on a shifted 2×2×2 mesh, with the ions' part from the harmonic modes at Γ. One soft mode can dominate that part in a cell.", "known_error": "These weren't themselves checked against measurements. In 356 oxide cells both constants were a median 2% above those of a method in VASP, whose static constant erred by about 25% against measured oxides. That one was 1.6 to 1.8 times too high for five of nine films with much La or Zr, and only 0.4 to 0.6 of the four highest measured constants, those of Nb₂O₅, SrTa₂O₆, LaLuO₃ and a bismuth borate.", "electronic_dielectric_constant": 2.44, "static_dielectric_constant": 5.87, "mean_born_charges_e": {"Al": 2.67, "Mg": 2.03, "O": -1.67, "Si": 3.06}}, "run_times": ["r²SCAN+rVV10 relaxation, perturbation theory with a field and Allen–Feldman sums in our DFT code (102 atoms): 367 s on 16 vCPUs (AMD EPYC)."]}